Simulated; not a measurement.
{"step": "Si2Cl6* → SiCl2SiCl3* + Cl*", "covered_by": "P*, 16 in the cell, or 10.2 a nm²", "face": "IrSi(011)", "about": "Part of a network of reactions for the thermal atomic layer deposition of IrSi on itself. The slab was cut from the crystal at rev-vdW-DF2's lattice (a = 5.556, b = 3.295, c = 6.265 Å), and is 7.4 Å thick, with its lowest 50% of atoms held and Si outermost. In rev-vdW-DF2 it had the lowest surface energy, by only 1 to 3%, of 38 endings of 9 low-index faces that aren't polar, each in its smallest cell, at chemical potentials midway between those of the film's equilibria with its two neighbouring solids. In rev-vdW-DF2's tests of this slab with Cl, CO and an adatom, a finer k-mesh than the energies' moved an energy of adsorption by up to 0.03 eV (1.6%), and more held layers by 0.07 eV (4.1%), where the percentages are of those energies' mean size.", "method": "Plane-wave PAW DFT in our DFT code. rev-vdW-DF2 made the structures and vibrations, from starts that learned potentials proposed, and r²SCAN+rVV10, optB88-vdW and RPBE are single points on those structures. optB88-vdW is close kin to rev-vdW-DF2, so their agreement shows little. RPBE has no dispersion, so it binds large fragments too weakly, to the slab and to each other. A star marks what is adsorbed. Energies are electronic, with no zero-point energy unless they say so. PET-MAD ran with D3 dispersion. The slab is Ir48Si48, with its lowest 48 atoms held, in a cell of 1.57 nm² by 27.5 Å, with a dipole correction. Its k-mesh is 2×2 shifted for structures and 2×2 shifted for energies, which are extrapolated from a Gaussian smearing of 0.2 eV. Each energy had a search for lower electronic states. rev-vdW-DF2's also tested for a magnet, and the other methods have spin only where it found one. In a bond or a structure the slab's atoms are marked (s) and the layer's (l), and z is from the slab's highest atom under the layer alone. Atoms count as bonded within 1.22 times the sum of their covalent radii plus 0.1 Å, and hollows of different stacking aren't told apart. Wavenumbers are with the slab held still, so by the reduced mass the stretch of a bond to one of its atoms is too low, by up to about half where that atom is much the lighter. The layer is held still too, so the stretch of a heavy atom's bond to one of its light atoms can be several times too low. The layer serves as the surface. Its atoms stay near their places in the lowest arrangement found in which all touch the slab, and none of the slab's moves by over about 1.8 Å. Each energy is taken against that layer alone. Whatever the equation names is added to the whole layer. Whether such a layer would form, or last at a process's temperature, isn't tested here. Each reactant and product is at its lowest found, in a cell of its own with the whole layer. But Si2Cl6* was sought by landing the free molecule, so a lower form may lie behind a barrier. A path may pass through such a form, and the values still count from the given one.", "the_layer_alone_in_rev-vdW-DF2": {"copies_by_their_bonds": {"P to 2 Ir": 8, "P to 1 Si": 8}, "contacts_of_bonding_length_between_copies": {"P–P": 16}}, "search": "The learned potential PET-MAD began 18 scans and 40 guesses with the bonds half made, and refined the lowest. DFT tried 2 of its lowest paths, and a lower one may exist. Moves between sites are taken to be faster than the step.", "known_errors": ["Against 15 barriers of small molecules on Ru, Rh, Ir and NiAl, derived from measurements (three are those of functionals that match molecular beams, one of them RPBE), the mean absolute error was 0.41 eV (46% of the mean size) in rev-vdW-DF2, 0.50 (55%) in r²SCAN+rVV10, 0.35 (39%) in optB88-vdW and 0.16 (18%) in RPBE. On average rev-vdW-DF2 put the 7 from the gas 0.56 eV (77%) too low, the 5 splittings on the surface 0.29 eV (31%) too low and the 3 recombinations 0.28 eV (22%) too high. In rev-vdW-DF2, 29 differences between them of over 0.2 eV (0.87 on average) were 58% off, and 86% had the right sign. So rev-vdW-DF2 missed our pass mark (0.2 eV and 25%, with differences under 50% off and 85% right in sign). RPBE met it. Trends between faces are barely tested. No measured case had a halogen, a precursor or a large ligand, or was on Mo or a silicide.", "That check is of clean faces. Among spectators only two values were checked, water's binding among O on Ru and CO's barrier to burning among O on Rh (with 0.44 of a layer, against the measured 0.5), and the mean absolute error was 0.18 eV (20% of the mean size) in rev-vdW-DF2, 0.33 (37%) in r²SCAN+rVV10, 0.18 (21%) in optB88-vdW and 0.27 (30%) in RPBE. These are too few for a pass.", "A lower arrangement may exist. A fragment that is no step's reactant has seldom had such a start.", "Of 161 random states and tops on covered faces, a search twice as long from another seed found one lower by over 0.1 eV for 29 (18%), by 1.12 eV at most, and only a higher one for 25. It found one for 1 of the 2 that had none.", "In 14 random cases with no spin in the narrower cells, VASP's r²SCAN+rVV10 gave the saddles' heights over their two ends within 0.008 eV of this program's on average (1.0% of their mean size), and 0.04 eV at worst."], "outcome": "The top is a saddle that was converged on DFT's forces, with a negative curvature along its mode. DFT relaxations from its two sides gave the structures before and after it. Those could stop at 0.05 eV/Å, so either may be a shelf and no true minimum. It's the highest point of a path of several stages, not all of which DFT followed.", "top_above_the_reactants_eV": {"covered": {"rev-vdW-DF2": 0.63, "r²SCAN+rVV10": 0.74, "optB88-vdW": 0.67, "RPBE": 1.02, "range": "0.39 eV, 51% of their mean size (0.11 eV without RPBE)"}, "clean": {"rev-vdW-DF2": 0.68, "r²SCAN+rVV10": 0.74, "optB88-vdW": 0.72, "RPBE": 1.11}}, "top_above_the_free_molecule_eV": {"covered": {"rev-vdW-DF2": 0.07, "r²SCAN+rVV10": 0.12, "optB88-vdW": -0.07, "RPBE": 1.6, "range": "1.67 eV, 359% of their mean size (0.19 eV without RPBE)", "signs": "differ"}, "clean": {"rev-vdW-DF2": 0.12, "r²SCAN+rVV10": 0.08, "optB88-vdW": 0.0, "RPBE": 1.51}}, "top_above_the_products_eV": {"covered": {"rev-vdW-DF2": 0.4, "r²SCAN+rVV10": 0.43, "optB88-vdW": 0.41, "RPBE": 0.67, "range": "0.27 eV, 57% of their mean size (0.03 eV without RPBE)"}, "clean": {"rev-vdW-DF2": 2.54, "r²SCAN+rVV10": 2.86, "optB88-vdW": 2.34, "RPBE": 2.31}}, "reaction_energy_eV": {"covered": {"rev-vdW-DF2": 0.23, "r²SCAN+rVV10": 0.31, "optB88-vdW": 0.25, "RPBE": 0.35, "range": "0.12 eV, 42% of their mean size (0.08 eV without RPBE)", "signs": "agree"}, "clean": {"rev-vdW-DF2": -1.86, "r²SCAN+rVV10": -2.12, "optB88-vdW": -1.63, "RPBE": -1.2}}, "rise_of_the_top_from_the_clean_face_eV": {"rev-vdW-DF2": -0.05, "r²SCAN+rVV10": 0.04, "optB88-vdW": -0.07, "RPBE": 0.09, "range": "0.16 eV, of values near zero (0.11 eV without RPBE)", "signs": "differ"}, "rates": {"about": "By transition-state theory, at kT/h over the highest in free energy of the top and the two sides, with no tunnelling, diffusion or count of equivalent paths. Where two fragments meet, a constant is per site, and is to be multiplied by both coverages. The adsorbate's atoms vibrate harmonically on a rigid slab, with imaginary modes and those under 50 cm⁻¹ raised to that, which understates the entropy of what is loosely bound. They leave out the layer's own vibrations and the entropy of its arrangements.", "°C": [200, 300, 400], "forward": {"rev-vdW-DF2_zero_point_change_to_the_top_eV": -0.02, "rev-vdW-DF2_prefactor_over_the_top_at_300_°C_per_s": "2.5e+12", "log10_rate_constant_per_s": {"rev-vdW-DF2": [5.9, 7.0, 7.9], "r²SCAN+rVV10": [4.8, 6.1, 7.1], "optB88-vdW": [5.5, 6.7, 7.6], "RPBE": [1.7, 3.6, 4.9], "range": [4.2, 3.4, 3.0], "range_without_RPBE": [1.1, 0.9, 0.8]}}, "backward": {"rev-vdW-DF2_zero_point_change_to_the_top_eV": -0.01, "rev-vdW-DF2_prefactor_over_the_top_at_300_°C_per_s": "2.2e+12", "log10_rate_constant_per_s": {"rev-vdW-DF2": [8.2, 8.9, 9.4], "r²SCAN+rVV10": [7.9, 8.7, 9.2], "optB88-vdW": [8.0, 8.8, 9.3], "RPBE": [5.3, 6.5, 7.4], "range": [2.9, 2.4, 2.0], "range_without_RPBE": [0.3, 0.2, 0.2]}}, "from_the_gas": {"about": "Of an ideal gas that is trapped at every collision, and then either leaves or takes this step, on 15 sites a nm².", "collisions_per_site_and_s_at_10_Pa": [4900.0, 4500.0, 4100.0], "log10_chance_per_collision": {"rev-vdW-DF2": [-6.0, -5.7, -5.4], "r²SCAN+rVV10": [-6.6, -6.1, -5.8], "optB88-vdW": [-4.5, -4.4, -4.4], "RPBE": [-22.2, -19.1, -16.8], "range": [17.7, 14.7, 12.4], "range_without_RPBE": [2.1, 1.7, 1.4]}}}, "in_rev-vdW-DF2": {"apart": {"Si2Cl6*": "no bond to the slab", "Cl*": "Cl to 1 P", "SiCl2SiCl3*": "Si to 1 P"}, "along_the_path": {"before": {"eV_against_the_top_on_the_structures_mesh": -0.17, "parting_Si2–Cl4_Å": 2.28, "bonded": "Si to 1 P"}, "top": {"eV_against_the_top_on_the_structures_mesh": 0.0, "parting_Si2–Cl4_Å": 3.04, "bonded": "Si to 1 P"}, "after": {"eV_against_the_top_on_the_structures_mesh": -0.65, "parting_Si2–Cl4_Å": 4.93, "bonded": "Si to 1 P; Cl to 1 Si"}}, "at_the_top": {"bonds_to_the_slab_Å": {"Si2–P(l)": [2.27]}, "own_bonds_Å": {"Cl1–Si2": 2.08, "Si2–Cl3": 2.06, "Si2–Si5": 2.36, "Si5–Cl6": 2.04, "Si5–Cl7": 2.05, "Si5–Cl8": 2.06}, "bader_charge_e": -0.14, "bader_charges_e": {"Cl1": -0.72, "Si2": 1.89, "Cl3": -0.72, "Cl4": -0.61, "Si5": 2.16, "Cl6": -0.71, "Cl7": -0.71, "Cl8": -0.73}, "work_function_eV": {"the_layer_alone": 4.91, "with_it": 5.06}, "wavenumbers_cm-1": "14 19 22 38 47 54 67 86 94 105 112 125 140 157 176 184 202 275 391 458 532 552 561 586", "structure_Å": "Cl1 0.00 0.00 4.52; Si2 1.71 -1.12 4.10; Cl3 1.34 -3.06 4.69; Cl4 4.16 -2.20 2.66; Si5 3.48 -0.10 5.28; Cl6 4.93 -1.36 5.93; Cl7 2.65 0.82 6.92; Cl8 4.29 1.37 4.08; P(l) 1.68 -0.99 1.84"}}, "notes": ["Si2Cl6* is taken as it lands from the gas, with no full bond from its Si to the slab. A form with one may be much lower, and may be the one in which it lands on another face.", "The two faces' tops are bound in unlike ways, so their difference includes a change of path.", "In RPBE the reactant lies above the free molecule at this structure, so barriers and rates from that state mean little there."], "doubts": ["Some of these results are doubtful; see the notes after them."], "notes_on_the_results": {"doubts": ["Cl* moves an atom of the slab or the layer by 1.31 Å, so it doesn't simply lie on the face as that was cut.", "In rev-vdW-DF2 2 of 3 starts of Cl* didn't stay as they were. The lowest of those moved an atom of the surface by 1.6 Å, 0.61 eV below the given state, which may be short-lived.", "SiCl2SiCl3* moves an atom of the slab or the layer by 1.19 Å, so it doesn't simply lie on the face as that was cut.", "In rev-vdW-DF2 1 of 6 starts of SiCl2SiCl3* didn't stay as they were. The lowest of those moved an atom of the surface by 1.7 Å, 0.10 eV above the given state.", "In rev-vdW-DF2 2 of 5 starts of SiCl2SiCl3* on the clean face didn't stay as they were. The lowest of those became SiCl3SiCl* + Cl*, 0.58 eV below the given state, which may be short-lived.", "On a rigid slab the saddle has no imaginary mode, so its lowest one is left out of the rates."]}, "run_times": ["a search for a fragment's layers with the learned potential PET-MAD (124 atoms): 3,946 s on 16 vCPUs (AMD EPYC).", "anneals by molecular dynamics, and relaxations with a learned potential, and not DFT (112 atoms): 99 s on one shared H100.", "relaxations with a learned potential, and not DFT (112 atoms): 1 s on one shared H100.", "rev-vdW-DF2 relaxation of a slab in our DFT code, 5 runs (112 atoms): 118 to 201 s each on 16 vCPUs (AMD EPYC).", "rev-vdW-DF2 single point on a slab in our DFT code, with a search for lower electronic states, 4 runs (112 to 120 atoms): 51 to 1,640 s each on 16 vCPUs (AMD EPYC, Intel Xeon).", "a search for a fragment's poses with the learned potential PET-MAD (120 atoms): 738 s on 16 vCPUs (AMD EPYC).", "a search for a step's saddles with the learned potential PET-MAD (120 atoms): 2,452 s on 16 vCPUs (Intel Xeon).", "rev-vdW-DF2 search for a saddle and its ends in our DFT code, with the learned potential PET-MAD choosing the steps (120 atoms): 3,779 s on 16 vCPUs (Intel Xeon).", "r²SCAN+rVV10 single point on a slab in our DFT code, with a search for lower electronic states, 2 runs (112 to 120 atoms): 167 to 208 s each on 16 vCPUs (AMD EPYC).", "optB88-vdW single point on a slab in our DFT code, with a search for lower electronic states, 2 runs (112 to 120 atoms): 41 to 97 s each on 16 vCPUs (AMD EPYC, Intel Xeon).", "RPBE single point on a slab in our DFT code, with a search for lower electronic states, 2 runs (112 to 120 atoms): 33 to 42 s each on 16 vCPUs (AMD EPYC).", "rev-vdW-DF2 force constants of an adsorbate by finite differences in our DFT code, 2 runs (120 atoms): 502 to 1,221 s each on 16 vCPUs (AMD EPYC, Intel Xeon)."]}